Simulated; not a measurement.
{"formula": "Y5Al2Sb", "space_group": "I4/mcm", "property": "surface energy and work function", "of": {"face": "(1 1 0)", "terminations": ["Y2Sb2, with 2 Y at 0.98 Å beneath it as cut", "2 Y, with Al at 0.42 Å beneath it as cut"]}, "method": {"name": "r²SCAN on a slab", "program": "dft", "known_error": "In our r²SCAN tests on four faces of Fe and Ni, work functions were 0.25 to 1.0 eV too low, and Fe's mean surface energy matched measurement; other magnets' are untested."}, "notes": ["The slab was started in the crystal's magnetic order, and no other was tried at the face.", "The surface stress is rough: in our test on one face of a metal, it went from 0.8 to 1.9 N/m with the mesh and the thickness.", "The cut breaks 13.0 Y–Y (3.45 to 3.60 Å), 10.4 Y–Al (3.11 to 3.15 Å) and 10.4 Y–Sb (3.31 Å) bonds per nm², for the two new faces together.", "The slab's two sides differ, so its energy and stress are their means, and any pair of numbers is in the order of the terminations.", "The slab is bare and stoichiometric. A learned potential (PET-OMat) chose its cut and starting positions, from which r²SCAN relaxed it, with its middle held. A reconstruction may have been missed, and no other thickness was tried.", "The values leave out spin–orbit coupling."], "caution": "The crystal's structure or ground state is in some doubt; see the notes after the results.", "structure": {"cell": {"a": 7.991, "c": 13.643}, "sites": [["Y", "4c", 0, 0, 0], ["Y", "16l", 0.163, 0.663, 0.1463], ["Al", "8h", 0.3738, 0.8738, 0], ["Sb", "4a", 0, 0, 0.25]], "relaxed_in": "r²SCAN", "starting_structure": "a calculated one from the Alexandria database", "slab": {"atoms": 32, "thickness_A": 11.3, "surface_cell": {"a": 8.86, "b": 8.86, "gamma": 100.7}}}, "values": {"mean_surface_energy_J_per_m2": 1.15, "work_function_eV": [3.02, 2.89], "mean_tensile_surface_stress_averaged_over_directions_N_per_m": 1.3, "outer_atoms_move_out_from_slab_middle_A": [{"Y": -0.06, "Sb": -0.13}, {"Y": -0.29}]}, "ground_state": {"method": "r²SCAN", "program": "dft", "energy_above_hull_meV_per_atom": 21, "magnetic_order": "ferromagnetic", "kind_of_order_is_decided_in_this_method": false}, "notes_on_the_results": {"notes": ["Another cut of this face gives 1.19 J/m², as the mean of its two sides.", "The remaining notes are on the crystal's structure and ground state.", "The crystal lies 21 meV per atom above another structure of this formula, one from our own calculations in space group Cmcm.", "The magnetic order is undecided, since the lowest states are too close to rank with confidence. DFT often gives a metal weak moments that the real one lacks, so this one's may not be real."]}, "run_times": {"this_property": ["The learned potential PET-OMat, first guess at the structure, which DFT may not use (16 atoms): 6 s on 4 vCPUs (Intel Xeon).", "The learned potential PET-OMat, screening and relaxations of candidate slabs, 3 runs (at most 96 atoms): from 47 s (1 face) to 3.2 min (13 faces) on 16 vCPUs (Intel Xeon), summing to 4.9 min.", "r²SCAN relaxation in a fixed cell, 6 runs (spin-polarised, cell with vacuum): from 96 s (32 atoms, 25 k-points, 5 steps) to 9.5 min (64 atoms, 15 k-points, 6 steps) on 16 vCPUs, summing to 31 min.", "r²SCAN single point, 12 runs (spin-polarised): from 78 s (16 atoms, 490 k-points) to 11 min (64 atoms, 28 k-points, cell with vacuum) on 16 vCPUs, summing to 64 min.", "Together these used 27 vCPU-hours.", "These runs were for 6 cuts of its faces together."]}}